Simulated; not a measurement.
{"material": "amorphous In₆₇Ga₃₃ oxide", "nominal_atomic_percent": {"Ga": 13.2, "In": 26.8, "O": 60.0}, "how_its_cells_were_made": "The learned potential PET-MAD-S 1.6 cooled 6 melts of about 100 atoms (starting temperature 3300 to 3800 K) at 72 to 250 K/ps, with its pressure corrected to DFT's, to 45% of their starting temperature, and then to 300 K in a few ps. VASP, in r²SCAN+rVV10 without spin, then relaxed each glass's atoms and volume at 0 K. Springs kept the hot anions from pairing. So fast a quench leaves more disorder than a real glass has, and the composition may really crystallise or unmix.", "cell": "Number 1 of 6. One cell's values scatter about the glass's.", "atoms_in_the_cell": {"Ga": 13, "In": 27, "O": 60}, "structure": {"method": "A learned potential's quench, last relaxed in r²SCAN+rVV10 by our DFT code.", "cubic_cell_side_angstrom": 10.876, "positions_angstrom": {"Ga": [[5.09, 5.48, 5.8], [3.01, 3.34, 3.74], [9.95, 0.68, 5.66], [8.35, 3.07, 1.87], [8.29, 5.47, 4.51], [4.28, 10.12, 6.39], [3.45, 7.11, 8.07], [8.77, 8.21, 9.8], [7.23, 3.26, 9.82], [5.81, 3.35, 4.06], [1.9, 4.24, 1.46], [1.81, 4.53, 8.43], [10.48, 5.92, 2.76]], "In": [[0.05, 3.41, 5.07], [6.99, 0.54, 4.37], [1.46, 9.55, 4.18], [8.88, 8.84, 2.76], [8.03, 6.15, 1.09], [9.29, 8.27, 5.98], [2.92, 10.01, 1.23], [4.89, 2.51, 0.82], [9.67, 5.66, 7.8], [4.68, 10.4, 9.29], [7.94, 0.3, 0.63], [6.56, 7.65, 7.6], [0.63, 7.16, 10.86], [2.09, 1.46, 6.8], [7.55, 10.85, 8.17], [5.97, 8.47, 4.04], [10.2, 2.41, 8.69], [0.36, 1.06, 2.43], [5.75, 8.3, 0.71], [4.38, 5.4, 10.25], [1.52, 6.28, 5.62], [2.24, 1.94, 10.05], [7.64, 3.07, 6.64], [10.8, 10.52, 10.17], [4.92, 2.78, 7.55], [1.21, 9.32, 7.52], [3.27, 7.01, 2.46]], "O": [[5.82, 9.67, 7.56], [8.22, 0.86, 6.26], [9.8, 6.64, 9.64], [10.66, 9.93, 6.0], [2.91, 3.06, 8.14], [2.98, 5.01, 2.76], [7.11, 7.62, 2.35], [4.52, 8.73, 2.49], [9.06, 4.25, 5.7], [8.93, 4.76, 2.77], [2.42, 6.05, 9.36], [9.19, 0.77, 9.37], [0.57, 4.76, 7.09], [1.26, 0.56, 0.51], [10.79, 1.98, 6.75], [8.01, 4.25, 0.38], [5.45, 7.32, 5.76], [4.54, 2.62, 2.84], [6.78, 1.98, 8.38], [8.65, 3.82, 8.51], [4.02, 9.03, 10.63], [5.08, 6.8, 8.8], [2.01, 2.68, 5.17], [9.49, 1.71, 1.31], [0.59, 5.18, 4.14], [3.92, 0.91, 10.75], [6.51, 5.12, 4.37], [0.77, 3.46, 9.65], [7.31, 2.48, 3.29], [3.13, 3.69, 0.19], [6.01, 4.5, 7.12], [3.24, 5.86, 6.73], [4.26, 4.06, 4.98], [2.4, 10.41, 5.91], [9.23, 9.47, 0.23], [6.04, 2.17, 5.56], [1.26, 0.56, 8.6], [4.83, 6.39, 1.06], [9.81, 7.25, 1.58], [6.89, 2.08, 0.46], [3.27, 8.87, 7.72], [8.15, 6.59, 6.72], [0.68, 8.77, 9.46], [5.41, 3.69, 9.82], [7.38, 10.43, 2.5], [2.29, 0.07, 2.94], [5.23, 10.28, 4.84], [10.57, 9.95, 3.13], [7.87, 9.24, 4.78], [4.09, 0.78, 7.57], [0.59, 5.41, 1.17], [7.25, 7.34, 10.4], [6.63, 10.22, 10.13], [1.86, 8.12, 1.36], [10.16, 1.68, 4.16], [9.4, 6.96, 4.21], [2.29, 7.68, 4.29], [8.45, 8.9, 8.09], [1.52, 2.83, 2.54], [0.25, 7.47, 6.81]]}}, "density": {"method": "The volume that VASP's r²SCAN+rVV10 gave after the learned potential's quench.", "known_error": "It was 4% from the measured density (root mean square) in 45 oxide glasses and dense films.", "g_per_cm3": 6.41}, "thermal_conductivity": {"method": "Calculated by the harmonic theory of Allen and Feldman, in r²SCAN+rVV10 without spin, by our plane-wave PAW DFT code. That relaxed the cell's atoms again at its volume, to 0.003 eV/Å, and found its force constants by perturbation theory, at 500 eV and Γ. They were interpolated to 4×4×4 wavevectors, with the long-ranged forces of the Born charges. A mode's diffusivity sums its couplings to the others by the heat flux, and we gave that sum's delta function a Gaussian's standard deviation of 1 meV, which is four spacings of the lower half of the modes. The modes have Bose–Einstein statistics, and the structure is frozen at every temperature. Anharmonicity, the long free paths of sound waves, any electrons' heat and a film's interfaces are left out.", "known_error": "It usually reads low, and it failed its check on films. For about 55 bulk oxide glasses at room temperature, it gave a median 0.8 of the measured value, and 0.65 to 1.1 for eight in ten. About a quarter of those were measured as diffusivities, which we multiplied by our own heat capacities. For 19 oxide and nitride films the median was 0.8 too, but that range was 0.5 to 1.6, and it predicted the changes between one laboratory's films no better than assuming none. In–Zn and In–Ga–Zn oxides read 0.45 to 0.75, and no oxide of Hf or Zr could be checked. Other temperatures are nearly unchecked, and the cold values can be much lower still, as Si₃N₄'s was at 100 K.", "at_300_k_w_per_m_k": 0.745, "along_x_y_and_z_at_300_k_w_per_m_k": [0.771, 0.746, 0.717], "by_temperature_w_per_m_k": {"100 K": 0.414, "150 K": 0.547, "200 K": 0.639, "250 K": 0.702, "300 K": 0.745, "400 K": 0.797, "500 K": 0.825, "600 K": 0.841}}, "dielectric_response": {"method": "Perturbation theory in r²SCAN+rVV10 by our DFT code, on a shifted 2×2×2 mesh, with the ions' part from the harmonic modes at Γ. One soft mode can dominate that part in a cell.", "known_error": "These weren't themselves checked against measurements. In 356 oxide cells both constants were a median 2% above those of a method in VASP, whose static constant erred by about 25% against measured oxides. That one was 1.6 to 1.8 times too high for five of nine films with much La or Zr, and only 0.4 to 0.6 of the four highest measured constants, those of Nb₂O₅, SrTa₂O₆, LaLuO₃ and a bismuth borate.", "electronic_dielectric_constant": 4.27, "static_dielectric_constant": 15.3, "mean_born_charges_e": {"Ga": 2.96, "In": 3.24, "O": -2.1}}, "notes_on_the_results": {"remarks": ["1 of the 6 melts showed Bragg peaks at first, and ended amorphous only when cooled again, faster."]}, "run_times": ["r²SCAN+rVV10 relaxation, perturbation theory with a field and Allen–Feldman sums in our DFT code (100 atoms): 681 s on 16 vCPUs (AMD EPYC)."]}